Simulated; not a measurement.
{"formula": "Rb3AlCl6", "space_group": "P2_1/c", "property": "spin–orbit splittings at the band edges", "method": {"name": "r²SCAN with spin–orbit coupling", "program": "dft", "known_error": "In our tests on 11 semiconductors with no atom heavier than tellurium, r²SCAN's split-off energies were typically 5% under the measured ones (in Carrier and Wei, arXiv:cond-mat/0403409), while its gaps are usually too narrow, and its spin splittings have had only one test against measurement (Sakano et al., arXiv:1205.3005)."}, "notes": ["The bands, and so the gap, were made self-consistent with spin–orbit coupling, with no atom moved.", "The crystal has an inversion, which with time reversal keeps every level twofold, so no band's spins are split.", "Coordinates of k are in the reciprocal axes of the conventional cell.", "The remaining notes are on the crystal's structure and ground state.", "The gap of a halide in r²SCAN+rVV10 is typically 25 to 35% too narrow, by our tests."], "values": {"r²SCAN_gap_without_the_coupling_eV": 5.56, "r²SCAN_gap_with_the_coupling_eV": 5.55, "valence_top_at": "zone-boundary point k = (0, 0.5, 0.5)", "conduction_bottom_at": "Γ", "valence_spin_splitting_meV": 0, "valence_spin_splitting_coefficient_α_eV_Å": 0, "conduction_spin_splitting_meV": 0, "conduction_spin_splitting_coefficient_α_eV_Å": 0}, "structure": {"cell": {"a": 7.296, "b": 7.681, "c": 12.832, "beta": 124.59}, "sites": [["Rb", "2a", 0, 0, 0], ["Rb", "4e", 0.2742, 0.0666, 0.7529], ["Al", "2d", 0.5, 0, 0.5], ["Cl", "4e", 0.2045, 0.0214, 0.2881], ["Cl", "4e", 0.2752, 0.662, 0.0401], ["Cl", "4e", 0.3869, 0.2408, 0.0452]], "relaxed_in": "r²SCAN+rVV10", "starting_structure": "a calculated one from the Alexandria database"}, "ground_state": {"method": "r²SCAN+rVV10", "program": "dft", "energy_above_hull_meV_per_atom": 26, "magnetic_order": "none"}, "notes_on_the_results": {"notes": ["Without the coupling, neither edge is a threefold level that lies clear of the other bands, so no split-off energy is given."]}, "run_times": {"this_property": ["r²SCAN single point (20 atoms, 24 k-points): 14 s on 4 vCPUs (Intel Xeon).", "r²SCAN single point (20 atoms, 72 k-points): 11 s on 16 vCPUs (Intel Xeon).", "r²SCAN single point with band energies, 2 runs (20 atoms, 24 k-points): 11 s (bands at 35 k-points) and 16 s (bands at 54 k-points) on 16 vCPUs (Intel Xeon).", "r²SCAN+SOC single point with band energies (20 atoms, 24 k-points, with a search for the band edges over many further k-points): 39 s on 16 vCPUs (Intel Xeon).", "Together these used 21 vCPU-minutes."]}}